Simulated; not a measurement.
{"formula": "CdZn3Te4", "space_group": "P-43m", "property": "barrier to an atom's migration", "of": {"atom": "Te", "mechanism": "interstitial", "path": "the easiest"}, "method": {"name": "HSE06 in a supercell, on paths from nudged elastic bands in the learned potential PET-MAD", "program": "The DFT code, with UPET 0.3.1 and ASE 3.30 for the paths", "known_error": "In our tests on 21 barriers of charged defects in insulators, nearly all of them vacancies, HSE06 missed the measured one by 0.16 eV on average and was too low in 17, where r²SCAN missed by 0.13 eV; none of those defects was neutral."}, "notes": ["The barrier is the least energy, above the lowest form of one isolated interstitial, at which the hops that were found join into an endless path. The energy to make the interstitial, its binding to other defects, and zero-point motion are left out.", "The supercell has 64 atoms and repeats every 12.4 Å, with the crystal's lattice held. The supercell is neutral, but its interstitial may pass charge to the crystal's bands, and a real one may be charged. The lattice is r²SCAN+rVV10's, and HSE06's own could give another barrier. Nothing is added to HSE06 for the dispersion forces that the ground state's method has.", "The potential's own values, the hops' lengths and the size corrections come from structures that the learned potential PET-MAD relaxed and DFT didn't. The potential was trained on r²SCAN.", "Each energy has its own size correction, for the strain between the defect and its periodic copies, which the potential finds in a cell of 256 atoms.", "HSE06 samples the supercell's whole zone with one special k-point.", "For such a defect a potential can be much farther from DFT than for a simple ion in a salt.", "Fixed settings of the search for hops, unless a run says otherwise: BFGS relaxes the defect's forms to 0.015 eV/Å or for 150 steps, whichever comes first. A band starts with 5 to 9 images between its ends, and has springs of 1 eV/Å² and the improved tangent. FIRE moves it to 0.3 eV/Å or for 25 steps, and then, with its top image climbing and looser limits for the others, to 0.04 eV/Å or for 80 steps. A band that passes a resting place is split there. A top image that hasn't settled is then moved on its own, by BFGS. A hop is given up if its ends relax to other places, if over 0.12 eV/Å is left on its top image, or if an atom jumps over 2.2 Å between images. In a larger cell BFGS relaxes each form and saddle to 0.01 eV/Å or for 110 steps, with a saddle kept from moving along its band. Any band still running 120 minutes into the search is stopped, and so is any relaxation at 180 minutes.", "Fixed settings of DFT's correction of a hop: it takes up to 10 quasi-Newton steps, which start from the potential's force constants and move no atom over 0.2 Å. They end once the next is predicted to change the energy by under 0.02 eV, or 0.06 after the last that is allowed, and that change is added. A saddle whose first forces reach 0.15 eV/Å (rms) is also tested by a step off it, if any step is left. HSE06 takes its own such steps after the semilocal functional's, from that one's geometry and force constants wherever it has settled the cell.", "The values leave out spin–orbit coupling.", "The remaining notes are on the crystal's structure and ground state.", "The gap in r²SCAN+rVV10 is typically 20 to 30% too narrow, by our tests.", "With spin–orbit coupling a gap in r²SCAN+rVV10 is usually too narrow, so it needn't be nearer the real one than the gap without."], "caution": "Some of these results are doubtful; see the notes after them.", "values": {"barrier_eV": 0.08, "path_crosses_the_crystal": "along ⟨110⟩, or along a like direction in a separate row", "hops_calculated_in_DFT": [{"between": "form A and form A", "atoms_move_by_Å": [1.63, 1.45, 1.45], "saddle_above_the_lowest_form_eV": 0.08}], "neighbours_of_the_atom_that_moves_farthest": {"at_the_limiting_saddle": "1 Zn at 2.47 Å and 2 Cd at 3.43 Å", "nearest_other_atom_there": "Te at 2.90 Å", "nearest_Zn_there_had_they_not_moved": "1.79 Å"}, "size_correction_in_the_barrier_eV": -0.04, "by_the_learned_potential_alone": {"barrier_eV": 0.18, "energies_along_the_limiting_hop_without_size_correction_eV": [0.0, 0.1, 0.19, 0.21, 0.18, 0.09, 0.0], "limiting_hop_bows_by_Å": 0.1}}, "structure": {"cell": {"a": 6.192}, "sites": [["Cd", "1a", 0, 0, 0], ["Zn", "3c", 0, 0.5, 0.5], ["Te", "4e", 0.2598, 0.2598, 0.2598]], "relaxed_in": "r²SCAN+rVV10", "starting_structure": "an ordered model of a disordered alloy, made by putting other elements into a structure from the Materials Project or the Crystallography Open Database and relaxing it with the learned potential PET-OMat"}, "ground_state": {"method": "r²SCAN+rVV10", "program": "dft", "energy_above_hull_meV_per_atom": 11, "magnetic_order": "none"}, "notes_on_the_results": {"notes": ["As the potential relaxes it, without DFT, the interstitial can rest in several forms. Form A is a pair of Te atoms 2.76 Å apart, in place of one on a site of Te. Form B, which is 0.29 eV higher, is at (0.27, 0.46, 0.54), with 1 Zn at 2.46 Å and 2 Te at 2.87 Å. Form C, which is 0.30 eV higher, is a pair of Te atoms 2.84 Å apart, in place of one on a site of Te. Form D, which is 0.40 eV higher, is a pair of Te atoms 2.68 Å apart, in place of one on a site of Te.", "For comparison, r²SCAN+rVV10 by the DFT code puts the limiting saddle 0.05 eV above the same form of the interstitial, with the same correction for the cell's size, where HSE06 has 0.08. The semilocal functional's forces were already small for the interstitial and the saddle, which it left as the potential had relaxed them.", "The interstitial and the saddle were both started with a spin, and ended with none.", "On the interstitial as the potential had relaxed it, HSE06 found forces of 0.07 eV/Å (rms), and took 1 step, which moved atoms by up to 0.04 Å. On the saddle as the potential had relaxed it, HSE06 found forces of 0.07 eV/Å (rms), and took 1 step, which moved atoms by up to 0.05 Å.", "HSE06's barrier was sought only for the easiest path. In the semilocal functional, the easiest path takes 0.05 eV, and joining hops into one network in all three directions takes 0.34 eV, by a calculation that rests partly on structures which only the potential relaxed.", "In the supercell the potential has 0.21 eV for the saddle that limits its own easiest path, and on the same structures, with no atom moved, a second potential, PET-OMat, has 0.08 eV.", "The search follows a limited number of forms and hops, and can miss a lower path. Of 40 candidate hops, 9 were followed to a saddle, and 3 of those proved to be several hops in a row."]}, "run_times": {"this_property": ["HSE06 single point (8 atoms, 3×3×3 k-mesh): 8 s on 16 vCPUs (AMD EPYC).", "HSE06 single point, 4 runs (65 atoms, 1 k-point, spin-polarised): 2.3 to 2.7 min each on 32 vCPUs (AMD EPYC), summing to 9.6 min.", "r²SCAN+rVV10 single point (8 atoms, 3×3×3 k-mesh): 10 s on 4 vCPUs (Intel Xeon).", "r²SCAN+rVV10 single point, 2 runs (65 atoms, 1 k-point, spin-polarised): 34 to 59 s each on 16 vCPUs (AMD EPYC).", "The learned potential PET-MAD, relaxations and nudged elastic bands for an interstitial's hops (65 atoms, at least 9 paths, minima and saddles relaxed again with 257 atoms): 9.3 min on 16 vCPUs (Intel Xeon).", "The learned potential PET-MAD, finite-difference Hessian to precondition DFT's steps, 2 runs (65 atoms): 46 to 51 s each on 4 vCPUs.", "Together these used 8.2 vCPU-hours."]}}